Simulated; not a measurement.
{"material": "amorphous Hf₆₆Si₃₄ oxide", "nominal_atomic_percent": {"Hf": 22.0, "O": 66.67, "Si": 11.33}, "how_its_cells_were_made": "The learned potential PET-MAD-S 1.6 cooled 6 melts of about 100 atoms (starting temperature 4000 to 4400 K) at 88 to 97 K/ps, with its pressure corrected to DFT's, to 45% of their starting temperature, and then to 300 K in a few ps. VASP, in r²SCAN+rVV10 without spin, then relaxed each glass's atoms and volume at 0 K. Springs kept the hot anions from pairing. So fast a quench leaves more disorder than a real glass has, and the composition may really crystallise or unmix.", "cell": "Number 5 of 6. One cell's values scatter about the glass's.", "atoms_in_the_cell": {"Hf": 22, "O": 68, "Si": 12}, "structure": {"method": "A learned potential's quench, last relaxed in r²SCAN+rVV10 by our DFT code.", "cubic_cell_side_angstrom": 11.003, "positions_angstrom": {"Hf": [[1.82, 1.13, 0.47], [7.56, 8.08, 10.55], [7.22, 0.48, 0.39], [4.91, 1.91, 5.74], [7.03, 5.1, 5.13], [9.8, 5.74, 0.05], [4.01, 4.59, 7.71], [4.33, 4.46, 3.45], [1.28, 2.74, 3.96], [4.6, 9.23, 0.66], [6.7, 10.54, 8.49], [2.76, 6.93, 9.95], [4.14, 1.55, 8.97], [4.11, 0.79, 2.7], [2.72, 9.76, 8.47], [0.76, 3.67, 8.94], [10.28, 8.59, 8.87], [10.81, 6.1, 6.06], [6.61, 5.13, 9.45], [5.69, 7.44, 7.16], [6.17, 7.78, 3.32], [10.19, 4.78, 3.14]], "O": [[9.86, 3.96, 1.12], [6.05, 5.27, 7.38], [2.7, 3.28, 8.6], [3.85, 8.66, 9.86], [3.2, 7.56, 0.92], [5.61, 3.67, 5.02], [8.27, 0.62, 4.96], [5.78, 3.83, 10.78], [8.39, 4.7, 3.78], [10.61, 4.15, 7.24], [5.88, 1.06, 4.04], [6.6, 1.02, 6.83], [10.34, 2.58, 3.07], [5.04, 2.86, 7.63], [8.05, 8.01, 2.71], [2.16, 5.86, 7.95], [10.81, 10.51, 8.99], [3.23, 1.4, 6.82], [5.92, 5.67, 3.36], [8.31, 9.13, 8.89], [10.62, 2.11, 9.13], [6.43, 9.54, 4.28], [3.24, 3.12, 4.56], [10.87, 1.25, 0.87], [9.22, 0.74, 7.33], [1.29, 4.32, 2.41], [10.74, 5.23, 9.5], [2.3, 1.78, 2.38], [8.7, 5.49, 6.37], [10.49, 6.48, 1.85], [8.31, 1.9, 1.22], [6.51, 7.15, 9.04], [4.34, 5.66, 9.37], [3.06, 10.63, 1.28], [10.28, 7.5, 7.28], [4.98, 2.74, 2.22], [2.0, 10.11, 6.64], [4.55, 10.7, 8.28], [3.64, 7.98, 7.31], [7.82, 5.95, 10.87], [5.95, 1.17, 9.85], [3.77, 2.07, 0.01], [1.49, 7.98, 2.91], [3.25, 6.09, 3.26], [1.41, 8.27, 9.18], [1.45, 3.21, 10.98], [0.32, 4.38, 4.77], [8.05, 10.76, 2.73], [8.23, 4.18, 8.71], [3.57, 4.43, 1.19], [10.29, 9.14, 2.59], [8.39, 0.61, 9.67], [8.43, 9.7, 0.64], [6.06, 7.93, 1.14], [8.29, 3.0, 6.31], [1.1, 1.22, 5.2], [6.23, 9.7, 10.32], [9.69, 7.68, 10.54], [3.85, 5.79, 6.06], [4.22, 8.54, 2.93], [3.54, 0.33, 4.63], [10.36, 6.82, 4.21], [2.38, 0.44, 9.59], [1.51, 7.09, 5.7], [6.35, 9.2, 7.12], [5.57, 10.94, 1.54], [1.58, 5.76, 0.12], [6.47, 7.05, 5.34]], "Si": [[8.97, 4.16, 7.29], [10.92, 7.67, 2.92], [4.64, 3.26, 0.7], [9.8, 0.75, 8.87], [8.13, 1.38, 6.36], [9.83, 2.32, 1.52], [8.74, 9.38, 2.21], [2.7, 6.79, 6.66], [7.1, 10.96, 4.05], [2.36, 0.43, 5.81], [3.0, 7.5, 2.55], [1.92, 4.43, 0.95]]}}, "density": {"method": "The volume that VASP's r²SCAN+rVV10 gave after the learned potential's quench.", "known_error": "It was 4% from the measured density (root mean square) in 45 oxide glasses and dense films.", "g_per_cm3": 6.67}, "thermal_conductivity": {"method": "Calculated by the harmonic theory of Allen and Feldman, in r²SCAN+rVV10 without spin, by our plane-wave PAW DFT code. That relaxed the cell's atoms again at its volume, to 0.003 eV/Å, and found its force constants by perturbation theory, at 500 eV and Γ. They were interpolated to 4×4×4 wavevectors, with the long-ranged forces of the Born charges. A mode's diffusivity sums its couplings to the others by the heat flux, and we gave that sum's delta function a Gaussian's standard deviation of 1.2 meV, which is four spacings of the lower half of the modes. The modes have Bose–Einstein statistics, and the structure is frozen at every temperature. Anharmonicity, the long free paths of sound waves, any electrons' heat and a film's interfaces are left out.", "known_error": "It usually reads low, and it failed its check on films. For about 55 bulk oxide glasses at room temperature, it gave a median 0.8 of the measured value, and 0.65 to 1.1 for eight in ten. About a quarter of those were measured as diffusivities, which we multiplied by our own heat capacities. For 19 oxide and nitride films the median was 0.8 too, but that range was 0.5 to 1.6, and it predicted the changes between one laboratory's films no better than assuming none. In–Zn and In–Ga–Zn oxides read 0.45 to 0.75, and no oxide of Hf or Zr could be checked. Other temperatures are nearly unchecked, and the cold values can be much lower still, as Si₃N₄'s was at 100 K.", "at_300_k_w_per_m_k": 0.649, "along_x_y_and_z_at_300_k_w_per_m_k": [0.626, 0.669, 0.653], "by_temperature_w_per_m_k": {"100 K": 0.328, "150 K": 0.445, "200 K": 0.534, "250 K": 0.6, "300 K": 0.649, "400 K": 0.714, "500 K": 0.753, "600 K": 0.777}}, "dielectric_response": {"method": "Perturbation theory in r²SCAN+rVV10 by our DFT code, on a shifted 2×2×2 mesh, with the ions' part from the harmonic modes at Γ. One soft mode can dominate that part in a cell.", "known_error": "These weren't themselves checked against measurements. In 356 oxide cells both constants were a median 2% above those of a method in VASP, whose static constant erred by about 25% against measured oxides. That one was 1.6 to 1.8 times too high for five of nine films with much La or Zr, and only 0.4 to 0.6 of the four highest measured constants, those of Nb₂O₅, SrTa₂O₆, LaLuO₃ and a bismuth borate.", "electronic_dielectric_constant": 3.46, "static_dielectric_constant": 14.8, "mean_born_charges_e": {"Hf": 4.73, "O": -2.14, "Si": 3.44}}, "run_times": ["r²SCAN+rVV10 relaxation, perturbation theory with a field and Allen–Feldman sums in our DFT code (102 atoms): 605 s on 16 vCPUs (AMD EPYC)."]}